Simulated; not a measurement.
{"formula": "BaPdIn2", "space_group": "Cmcm", "property": "plasma frequency and Fermi velocity", "method": {"name": "r²SCAN", "program": "The DFT code and BoltzTraP2 26.3.1", "known_error": "In our tests on 28 metals, its plasma frequencies missed the measured ones by 13% in the median and were mostly too high, most of all in the magnets Fe and FeSn, at 1.7 and 2.6 times the measured."}, "notes": ["BoltzTraP2 interpolated the bands from 1122 irreducible k-points. The sums over the Fermi surface are at 300 K, without spin–orbit coupling. The plasma frequency is Drude's, unscreened. All electrons are taken to have one mean free path λ, which isn't calculated. Correlations that make electrons heavier are left out."], "structure": {"cell": {"a": 4.571, "b": 11.886, "c": 8.051}, "sites": [["Ba", "4c", 0, 0.0471, 0.25], ["Pd", "4c", 0, 0.7756, 0.25], ["In", "8f", 0, 0.3315, 0.0575]], "relaxed_in": "r²SCAN", "starting_structure": "a calculated one from the Materials Project"}, "values": {"plasma_frequency_eV": 3.8, "rms_fermi_velocity_1e5_m_per_s": 5.92, "resistivity_times_mean_free_path_1e-16_ohm_m2": 21.2, "lowest_plasma_frequency_eV": 3.68, "highest_plasma_frequency_eV": 3.89, "resistivity_times_mean_free_path_along_best_axis_1e-16_ohm_m2": 20.6, "resistivity_times_mean_free_path_along_worst_axis_1e-16_ohm_m2": 21.6}, "ground_state": {"method": "r²SCAN", "program": "dft", "energy_above_hull_meV_per_atom": 0, "magnetic_order": "none"}, "notes_on_the_results": {"notes": ["The plasma frequency is 3.89 eV along c, 3.82 along a and 3.68 along b, with a root mean square of 3.80. On their own k-mesh, these sums have 0.43 states per eV and atom at the Fermi level.", "The resistivity times λ is 20.6 × 10⁻¹⁶ Ω m² along c, 21.5 along b and 21.6 along a, with a harmonic mean of 21.2."]}, "run_times": {"this_property": ["r²SCAN single point with band energies (8 atoms, 240 k-points, bands at 70 k-points): 25 s on 4 vCPUs (AMD EPYC).", "r²SCAN single point with band energies, 6 runs (8 atoms, 240 k-points): from 13 s (bands at 172 k-points) to 29 s (bands at 1,122 k-points) on 16 vCPUs (AMD EPYC), summing to 1.8 min.", "BoltzTraP2, band interpolation and Boltzmann transport, 4 runs (8 atoms, 6 bands): from 3 s (70 irreducible k-points) to 8 s (1,122 irreducible k-points) on 4 vCPUs (AMD EPYC), summing to 20 s.", "Together these used 31 vCPU-minutes."]}}